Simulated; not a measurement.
{"formula": "CsBrF4", "space_group": "C2/c", "property": "effective masses", "method": {"name": "r²SCAN without spin–orbit coupling or phonons, as the bare bands' conductivity masses, averaged over each edge's carriers at 300 K", "program": "The DFT code and BoltzTraP2 26.3.1"}, "notes": ["A carrier's mass is the harmonic mean over directions.", "The distance to the next band is the least at one k-point, among the states within 0.1 eV of the edge.", "Values are capped at 50 mₑ. A heavier mass is only rough, and the interpolation's noise can make it far too light.", "Coordinates of k are in the reciprocal axes of the conventional cell.", "The remaining notes are on the crystal's structure and ground state.", "The gap of a halide in r²SCAN is typically 25 to 35% too narrow, by our tests."], "caution": "Some of these results are doubtful; see the notes after them.", "structure": {"cell": {"a": 11.12, "b": 5.178, "c": 9.104, "beta": 102.84}, "sites": [["Cs", "4e", 0, 0.2263, 0.25], ["Br", "4c", 0.25, 0.25, 0], ["F", "8f", 0.0739, 0.2728, 0.9357], ["F", "8f", 0.231, 0.0251, 0.6326]], "relaxed_in": "r²SCAN", "starting_structure": "a calculated one from the Alexandria database"}, "values": {"electron_mass_mₑ": 7.9, "electron_masses_by_direction_mₑ": {"at 3° from the normal to the bc plane": 3.9, "at 3° from c": 16, "along b": 17}, "electron_density_of_states_mass_mₑ": 9.3, "effective_density_of_conduction_states_at_300_K_per_cm3": 7.2e+20, "conduction_bottom_at": "zone-boundary point k = (1, 0, 0)", "distance_to_the_next_conduction_band_eV": 0.0, "hole_mass_mₑ": 10, "hole_masses_by_direction_mₑ": {"along c": 4.5, "along b": 14, "normal to the bc plane": "over 50"}, "hole_density_of_states_mass_mₑ": 18, "effective_density_of_valence_states_at_300_K_per_cm3": 1.9e+21, "valence_top_at": "near k = (0.91, 0.3, 0.01)", "distance_to_the_next_valence_band_eV": 0.0}, "ground_state": {"method": "r²SCAN", "program": "dft", "energy_above_hull_meV_per_atom": 7, "magnetic_order": "none"}, "notes_on_the_results": {"notes": ["Holes, whose edge lies at a point near k = (0.91, 0.3, 0.01): 4.47 mₑ along c, 13.9 along b and 170 normal to the bc plane, with a harmonic mean of 9.96. Their density-of-states mass, with all bands and valleys, is 18.1 mₑ. At the edge's own wavevector, the next band lies 0.22 eV lower. Among the states within 0.1 eV of the edge, that vertical distance falls to zero.", "The remaining notes are on the crystal's structure and ground state.", "The crystal lies 7 meV per atom above another structure of this formula, one from the Materials Project in space group Immm."], "on_the_method": {"known_error": "We have no test on bands as narrow as its electrons' and holes', whose masses depend strongly on the functional, and whose real carriers often hop as small polarons."}}, "run_times": {"this_property": ["r²SCAN single point with band energies, 2 runs (12 atoms, 36 k-points): 9 s (bands at 1 k-point) and 16 s (bands at 58 k-points) on 4 vCPUs (Intel Xeon).", "r²SCAN single point with band energies, 4 runs (12 atoms, 36 k-points): from 9 s (bands at 303 k-points) to 21 s (bands at 320 k-points) on 16 vCPUs, summing to 56 s.", "BoltzTraP2, band interpolation and Boltzmann transport (12 atoms, 6 bands, 591 irreducible k-points): 5 s on 4 vCPUs (AMD EPYC).", "Together these used 17 vCPU-minutes."]}}